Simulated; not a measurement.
{"formula": "Zr4TiZn", "space_group": "P4/mmm", "property": "magnetic moments under pressure", "method": {"name": "r²SCAN, from cells of slightly less and more volume with the shape and atoms relaxed, at 0 K", "program": "dft", "known_error": "In our tests of r²SCAN on three strongly magnetic metals, the net moment's fall with pressure was within 12% of the measured one in two of them, but three times too small in YFe₂, and in 29 crystals whose d ln m/d ln V was 1 or more, another meta-GGA found no magnetic order in half, and typically differed by a factor of two in the rest."}, "notes": ["The remaining notes are on the crystal's structure and ground state.", "r²SCAN can give a metal moments that are too large, or that the real one lacks, and can choose the wrong order."], "caution": "The crystal's structure or ground state is in some doubt; see the notes after the results.", "structure": {"cell": {"a": 3.334, "c": 11.307}, "sites": [["Zr", "2g", 0, 0, 0.3484], ["Zr", "2h", 0.5, 0.5, 0.1626], ["Ti", "1a", 0, 0, 0], ["Zn", "1d", 0.5, 0.5, 0.5]], "relaxed_in": "r²SCAN", "starting_structure": "a calculated one from the Alexandria database"}, "values": {"log_moment_slope_with_log_volume": 0.97, "hydrostatic_bulk_modulus_GPa": 96.7}, "ground_state": {"method": "r²SCAN", "program": "dft", "energy_above_hull_meV_per_atom": 44, "magnetic_order": "antiferromagnetic"}, "notes_on_the_results": {"notes": ["With 2% less and more volume (steps of 0.02 in ln V), and the shape and atoms relaxed, in the same magnetic order, the pressure changes by +2.00 and −1.87 GPa, which is a bulk modulus of 96.7 GPa. Each 1% of volume changes a by 0.29% and c by 0.41%.", "The integral of the spin density's size, which is 0.42 μB per atom, changes by −1.95% when squeezed and by +1.91% when stretched, so d ln m/d ln V is 0.97.", "The remaining notes are on the crystal's structure and ground state.", "The crystal's relaxation moved far from the starting structure."]}, "run_times": {"this_property": ["r²SCAN relaxation in a fixed cell, 5 runs (12 atoms, 384 k-points, spin-polarised): from 24 s (1 step) to 58 s (4 steps) on 16 vCPUs, summing to 3.1 min."]}}